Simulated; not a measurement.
{"formula": "Ir3PdSn4", "space_group": "P2/m", "property": "Mössbauer parameters", "of": {"nucleus": "119Sn"}, "method": {"name": "r²SCAN", "program": "dft", "known_error": "In our tests its isomer shifts missed 27 measured ones by 0.12 mm/s on average, and its splittings were typically a quarter off, and too large for tin(II)."}, "notes": ["The parameters are for atoms at rest. Velocities are for the γ ray of 23.87 keV. The splitting has the sign of eQVzz, for the excited level's tabulated quadrupole moment Q of −132 mb (Stone, IAEA, INDC(NDS)-0833, 2021). A site's number counts its element's sites in the structure's order.", "The isomer shift is against CaSnO₃ or SnO₂, from the density at the nucleus by a straight line that is fitted to the measured shifts of 27 sites. How well it ranks similar crystals hasn't been tested.", "Spin–orbit coupling is left out, which can move the gradients at and beside Ir and Sn. In our tests it moved some heavy elements' by next to nothing, and Bi's in Bi₂Se₃ by over half.", "Where the asymmetry is near 1, the signs and Vzz's axis say little."], "values": {"sites": {"Sn1": {"isomer_shift_mm_per_s": 1.73, "quadrupole_splitting_mm_per_s": -0.79, "Vzz_1e21_V_per_m2": 8.53, "asymmetry": 0.87, "Vzz_axis": "at 43° to its shortest bond (to Ir)"}, "Sn2": {"isomer_shift_mm_per_s": 1.64, "quadrupole_splitting_mm_per_s": -0.73, "Vzz_1e21_V_per_m2": 8.48, "asymmetry": 0.47, "Vzz_axis": "at 49° to its shortest bond (to Ir)"}}, "mean_isomer_shift_mm_per_s": 1.69}, "structure": {"cell": {"a": 5.619, "b": 4.014, "c": 6.955, "beta": 90.12}, "sites": [["Ir", "1a", 0, 0, 0], ["Ir", "1d", 0.5, 0, 0], ["Ir", "1f", 0, 0.5, 0.5], ["Pd", "1h", 0.5, 0.5, 0.5], ["Sn", "2m", 0.2406, 0, 0.6703], ["Sn", "2n", 0.2474, 0.5, 0.1639]], "relaxed_in": "r²SCAN", "starting_structure": "a guess, made by putting other elements into another crystal's structure, and relaxing or resizing it with learned potentials"}, "ground_state": {"method": "r²SCAN", "program": "dft", "energy_above_hull_meV_per_atom": 0, "magnetic_order": "none"}, "notes_on_the_results": {"notes": ["By Löwdin's projections, Sn1's valence shell holds 1.45 s and 2.52 p electrons, of which the p orbital along the axis of Vzz holds 0.79 electrons, and the two across it 0.86 each on average; Sn2's valence shell holds 1.43 s and 2.54 p electrons, of which the p orbital along the axis of Vzz holds 0.80 electrons, and the two across it 0.87 each on average. These counts move charge from anions to cations, so they compare only between sites with like neighbours, and to about 0.03 electron. In our tests an imbalance of under 0.2 electron followed the gradient poorly. In a few test crystals an s electron was worth about +3.6 mm/s of shift, and a p electron −0.4."]}, "run_times": {"this_property": ["r²SCAN single point with electric field gradients, 2 runs (8 atoms): 20 s (1,176 k-points) and 33 s (2,400 k-points) on 16 vCPUs (AMD EPYC).", "r²SCAN single point (8 atoms, 540 k-points): 16 s on 16 vCPUs (AMD EPYC).", "Together these used 18 vCPU-minutes."]}}